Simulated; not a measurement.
{"series": "Planar faults in hcp Hf", "what_changes": "the fault or slip", "about": "These values are gathered from the members' own records, and the series may have further members that aren't given here. A pair of members is compared in the methods that have both. The methods disagree on it if two put it in opposite orders, each by more than any stated margin, and it's otherwise too close to tell if one is within that margin. Signs are counted likewise. A percentage is null where the mean size is within the margin. Agreement between methods doesn't show that they're right.", "quantities": [{"quantity": "the fault's energy, in mJ/m²", "methods_and_checks": [{"for": ["I1 stacking fault on (0 0 0 1)", "I2 stacking fault on (0 0 0 1)", "I3 (T2) stacking fault on (0 0 0 1)", "extrinsic stacking fault on (0 0 0 1)", "inclusion of four cubically stacked layers on (0 0 0 1)"], "about": "r²SCAN relaxed a member in the DFT code, with plane waves and PAW, and any other functional is a single point on that structure, scaled to its own volume but for HSE06 and TASK. Against measured intrinsic faults in eight fcc metals, three of them from compilations, the median error was 7% (11 mJ/m²) in r²SCAN, 9% in PBEsol and 21% in RPBE. Other stackings weren't checked, nor any hcp metal but Co."}, {"for": ["coherent twin boundary on (1 0 -1 1)", "coherent twin boundary on (1 0 -1 2)"], "about": "r²SCAN relaxed a member in the DFT code, with plane waves and PAW, and any other functional is a single point on that structure, scaled to its own volume but for HSE06 and TASK. Boundaries of this sort haven't been checked against measurements."}], "members": [{"member": "I1 stacking fault on (0 0 0 1)", "r2SCAN": 201.0, "PBEsol": 190.0, "RPBE": 169.0, "LDA": 202.0}, {"member": "I2 stacking fault on (0 0 0 1)", "r2SCAN": 346.0, "PBEsol": 326.0, "RPBE": 292.0, "LDA": 336.0}, {"member": "I3 (T2) stacking fault on (0 0 0 1)", "r2SCAN": 402.0, "PBEsol": 397.0, "RPBE": 341.0, "LDA": 430.0}, {"member": "coherent twin boundary on (1 0 -1 1)", "r2SCAN": 176.0, "PBEsol": 165.0, "RPBE": 169.0, "LDA": 155.0}, {"member": "coherent twin boundary on (1 0 -1 2)", "r2SCAN": 455.0, "PBEsol": 408.0, "RPBE": 402.0, "LDA": 395.0}, {"member": "extrinsic stacking fault on (0 0 0 1)", "r2SCAN": 494.0, "PBEsol": 452.0, "RPBE": 417.0, "LDA": 455.0}, {"member": "inclusion of four cubically stacked layers on (0 0 0 1)", "r2SCAN": 665.0, "PBEsol": 593.0, "RPBE": 560.0, "LDA": 589.0}], "agreement": {"margin": 2.0, "all methods": {"on_each_member's_sign": {"agree": 7, "disagree": 0}, "on_each_pair's_order": {"agree": 19, "disagree": 1, "too_close_to_tell": 1}}, "PBEsol against r2SCAN": {"on_each_member's_sign": {"agree": 7, "disagree": 0}, "on_each_pair's_order": {"agree": 21, "disagree": 0}, "mean_difference": -29.7, "mean_absolute_difference_as_percent_of_the_mean_size": 7.6, "mean_absolute_difference_in_changes_between_members_as_percent_of_their_mean_size": 14.1}, "RPBE against r2SCAN": {"on_each_member's_sign": {"agree": 7, "disagree": 0}, "on_each_pair's_order": {"agree": 20, "disagree": 0, "too_close_to_tell": 1}, "mean_difference": -55.6, "mean_absolute_difference_as_percent_of_the_mean_size": 14.2, "mean_absolute_difference_in_changes_between_members_as_percent_of_their_mean_size": 18.1}, "LDA against r2SCAN": {"on_each_member's_sign": {"agree": 7, "disagree": 0}, "on_each_pair's_order": {"agree": 20, "disagree": 1}, "mean_difference": -25.3, "mean_absolute_difference_as_percent_of_the_mean_size": 8.6, "mean_absolute_difference_in_changes_between_members_as_percent_of_their_mean_size": 21.4}}}]}